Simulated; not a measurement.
{"property": "adsorption energy beyond DFT", "adsorbate": "OH", "adsorbate_name": "hydroxyl radical", "adsorbate_formula": "HO", "surface": "TiN(111), with a full layer of NH in the places of the next N", "series": ["Adsorption of OHx on TiN(111), with a full layer of NH in the places of the next N, changing the number of H", "Adsorption of the radicals CH3, NH2, OH and F on TiN(111), with a full layer of NH in the places of the next N, changing the element", "Adsorption of OH on NHx-ended nitrides, changing the nitride", "Adsorption of OH on TiN(111), changing how the surface is ended"], "definition": "The energy of the slab with one adsorbate, less those of the relaxed clean slab and the free adsorbate, so that a negative one means binding. It has no zero-point, thermal or spin–orbit term.", "slab": "The slab was cut from the bulk crystal, with 7 atomic layers, of which 4 are Ti. The lowest 3 are held at the bulk's places. A held layer of O covers its back. Its cell has 48 Ti, 48 N, 12 H and 12 O, and one adsorbate on one side, which is 1.08 per nm².", "structures": "A value beyond DFT is from single points on r²SCAN+rVV10's lattice and structures, and not at its own minimum. The structure with the adsorbate is the lowest found in which it stays whole, from poses that learned potentials proposed. Its O is bonded to 1 Ti of the surface. Within the slab 3 Ti–N bonds opened.", "methods": {"RPA": "Exact exchange and the RPA's correlation on PBEsol's orbitals, with PAW, cutoffs of 570 eV for the orbitals and 200 eV for the response, and the DFT code's own corrections for that cutoff and for the mesh. It takes the whole slab, without spin, in a cell 26 Å high, with a shifted 2×2 mesh, and the free adsorbate in a box, spin-polarised, with 1 unpaired electron. The slab has Fermi–Dirac smearing of 0.1 eV.", "the functionals": "Plane-wave PAW DFT, with a dipole correction and Gaussian smearing of 0.2 eV, extrapolated to none. r²SCAN+rVV10 relaxed the slabs at a cutoff of 570 eV with a shifted 2×2 mesh, and their energies are single points with a shifted 3×3 mesh. rev-vdW-DF2, vdW-DF2 and RPBE each relaxed the lowest structure and its references again, with no search of its own (so a looser form may be lower in it) and with the slab scaled to its own lattice, at 510 eV (570 for vdW-DF2). The free adsorbate is in a box, at Γ with 0.01 eV of smearing. The DFT code's cutoffs are the middle of a smooth edge, and its single points have its search for lower electronic states. The slab's runs have no spin, and that with the adsorbate was tested for a magnetic state."}, "known_errors": {"beyond DFT": "This sort of face and adsorbate is unchecked against measurements. In tests of convergence alone, a finer mesh or a higher response cutoff moved the RPA by 0.01 eV (1%) on average.", "the functionals": "This sort of face wasn't checked against measurements. On others r²SCAN+rVV10 mostly bound small adsorbates too strongly, with mean errors of 23% for atoms, radicals and CO on bare metals, 31% for other molecules there and 41% on bare conducting compounds. Against the RPA on its own structures, on Cu, Ru, Mo and TiN, r²SCAN+rVV10 bound molecules more strongly by 0.42 eV on average (44%, in 38 cases), and atoms and radicals by 0.45 eV (12%, in 17). rev-vdW-DF2 did so by 21% and 13%. In 70 random cases, two searches that were at least as thorough as this one differed by over 0.05 eV in five (by up to 1.2 eV, or about 50%), and in a sixth only one of them found a minimum with the molecule whole. So a lower structure is missed in a few per cent or more. In 25 cases, 1.3 to 2 times the area moved the energy by 0.02 eV on average (1%), and 0.19 at most. On ten metallic faces two more held layers moved CO's and O's energies by 0.06 eV on average (2%), and by 0.13 at most."}, "notes": ["The full, ordered layer is an idealised ending."], "adsorption_energy_eV": {"RPA": -2.44, "r²SCAN+rVV10": -2.94, "rev-vdW-DF2": -2.91, "vdW-DF2": -3.42, "RPBE": -2.85}, "agreement": "All the methods agree on the sign.", "structure": {"about": "In Å, from the slab's nearest atom, with z along the outward normal.", "cell_ang": [[10.347, 0.0, 0.0], [-5.174, 8.961, 0.0], [0.0, 0.0, 27.0]], "adsorbate": ["O 0.05 0.00 1.82", "H -0.63 0.06 2.50"], "nearest_atoms_of_the_slab": ["Ti 0.00 0.00 0.00", "H 2.42 0.00 0.27", "H -1.22 -2.12 0.25", "H -1.23 2.12 0.25", "N 1.83 0.00 -0.56", "N -0.92 1.58 -0.55", "N -0.92 -1.58 -0.56", "H -3.47 -0.01 0.28", "H 1.71 2.97 0.28", "H 1.71 -2.99 0.28", "N 0.87 1.52 -3.04", "N -1.76 0.00 -3.04", "N 0.87 -1.52 -3.04"]}, "run_times": ["the RPA on PBEsol's orbitals, in the DFT code, 2 runs (120 to 122 atoms): 188 to 190 s each on one H200.", "the RPA on PBEsol's orbitals, for the free adsorbate, in the DFT code (2 atoms): 11 s on one H200."]}